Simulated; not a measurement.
{"formula": "Co2FeGeO6", "space_group": "R3", "property": "lattice thermal conductivity", "of": {"temperature_K": 300}, "method": {"name": "the phonons' Boltzmann equation with three-phonon, four-phonon and isotope scattering but none by spins, and wave-like tunnelling between branches, on forces from r²SCAN+U", "program": "The DFT code, phono3py 4.13 and FourPhonon 1.3, with our own scripts for the force constants", "known_error": "In our test of r²SCAN near 300 K on 44 crystals that are bonded in three dimensions, it lay typically 13% above single crystals' measured values and 50% above polycrystals', and one in ten was off by a factor of 2. None of those was a metal or a magnet, or held hydrogen."}, "notes": ["The conductivity is a mean over directions, for the perfect lattice as it is at 0 K, whether or not that survives to this temperature.", "The force constants were fitted to the forces in 70 randomly displaced supercells, with Born charges found by perturbation theory with PBEsol+U, on the crystal as relaxed in that, with a U of 3.32 eV on Co and 3.5 eV on Fe.", "The forces are those of the antiferromagnetic state that was calculated, at 0 K. Heat that the spins carry is left out, and so is their scattering of phonons. That scattering would lower the lattice's part, above all where the spins are disordered. In our test at 300 K, MnF₂, MnO and MnTe, and NiO and Fe₂O₃ with a U, came out at 0.7 to 1.4 times their measured conductivities, but Cr₂O₃ at 3.4 times.", "The strongest bonds set the cubic forces' share, which says little of a loosely held atom.", "The carriers' medians are weighted by the heat that each mode carries, and that of the free path needn't be the product of the other two. These medians follow whichever modes still carry the heat, so more scattering can raise them.", "Branches are counted from the lowest at each wavevector.", "The phonons' mesh has 1,089 wavevectors, and a listed mode's share of the heat is that of all its equivalent wavevectors together. The modes nearest Γ also stand for the longer waves that the mesh misses, so their shares, and those of the lowest frequencies, depend on the mesh.", "Tunnelling between branches is in the conductivity, and is left out of the shares of the heat and of the medians.", "The grains' walls are taken to scatter every phonon. The values by axis within one grain include tunnelling.", "The crystal is taken as perfectly ordered, and any mixing of its elements on one kind of site, as in a solid solution, would usually lower the conductivity, and greatly if their masses differ widely.", "An element's sites are numbered in the order in which the structure lists them.", "The heat capacity and the diffusivity too are the vibrations' alone.", "Wavevectors q are in the reciprocal axes of the conventional cell.", "The remaining notes are on the crystal's structure and ground state.", "In our tests on oxides, the gap in r²SCAN with a U missed measured ones by 0.5 eV on average, and was about as often too wide as too narrow.", "r²SCAN+U can choose the wrong magnetic order, or give one to a crystal that really has none."], "structure": {"cell": {"a": 4.945, "c": 13.596}, "sites": [["Co", "3a", 0, 0, 0], ["Co", "3a", 0, 0, 0.4787], ["Fe", "3a", 0, 0, 0.2016], ["Ge", "3a", 0, 0, 0.6863], ["O", "9b", 0.0085, 0.6972, 0.5975], ["O", "9b", 0.0465, 0.3499, 0.7534]], "relaxed_in": "r²SCAN+U (U = 2.3 eV on Co and 2.5 eV on Fe)", "starting_structure": "a calculated one from the Alexandria database"}, "values": {"conductivity_W_per_m_K": 16, "conductivity_by_axis_W_per_m_K": {"a": 17, "b": 17, "c": 14}, "isotopically_pure_conductivity_W_per_m_K": 16, "conductivity_in_100_nm_grains_W_per_m_K": 8.5, "conductivity_by_axis_within_one_100_nm_grain_W_per_m_K": {"a": 9.2, "b": 9.2, "c": 7.3}, "frequency_below_which_heat_is_carried_in_100_nm_grains_cm-1": {"50%": 115, "90%": 235}, "percent_of_heat_by_the_lowest_three_branches_in_100_nm_grains": 78, "lattice_thermal_diffusivity_mm2_per_s": 5.0, "isochoric_heat_capacity_MJ_per_m3_K": 3.14, "heat_carriers": {"median_free_path_nm": 77, "median_speed_km_per_s": 3.9, "median_lifetime_ps": 15, "percent_of_heat_capacity_that_carries_half_the_heat": 0.68}, "frequency_below_which_heat_is_carried_cm-1": {"50%": 85, "90%": 192}, "percent_of_heat_by_frequency_cm-1": {"0 to 50": 18, "50 to 75": 23, "75 to 100": 17, "100 to 125": 17, "125 to 150": 9, "150 to 175": 4, "175 to 200": 3, "200 to 225": 3, "225 to 250": 2, "over 250": 4}, "percent_of_heat_by_branch": {"1": 19, "2": 38, "3": 30, "4": 2, "5": 2, "6": 2, "7 to 30": 7}, "modes_that_carry_the_most_heat": [{"branch": 3, "at": "q = (1/11, 0, 0)", "equivalent_wavevectors": 6, "frequency_cm-1": 57, "speed_km_per_s": 7.9, "lifetime_ps": 58, "percent_of_heat": 9.2}, {"branch": 2, "at": "q = (1/11, 0, 0)", "equivalent_wavevectors": 6, "frequency_cm-1": 31, "speed_km_per_s": 4.3, "lifetime_ps": 97, "percent_of_heat": 4.5}, {"branch": 2, "at": "q = (1/11, 0, 1/3)", "equivalent_wavevectors": 6, "frequency_cm-1": 46, "speed_km_per_s": 4.2, "lifetime_ps": 99, "percent_of_heat": 4.4}, {"branch": 2, "at": "q = (0, 1/11, 1/3)", "equivalent_wavevectors": 6, "frequency_cm-1": 46, "speed_km_per_s": 4.2, "lifetime_ps": 75, "percent_of_heat": 3.3}, {"branch": 3, "at": "q = (0, 0, 1/3)", "equivalent_wavevectors": 2, "frequency_cm-1": 60, "speed_km_per_s": 7.2, "lifetime_ps": 56, "percent_of_heat": 3.2}, {"branch": 3, "at": "q = (1/11, 0, 1/3)", "equivalent_wavevectors": 6, "frequency_cm-1": 80, "speed_km_per_s": 7.2, "lifetime_ps": 17, "percent_of_heat": 2.2}, {"branch": 3, "at": "q = (1/11, 1/11, 0)", "equivalent_wavevectors": 6, "frequency_cm-1": 97, "speed_km_per_s": 7.6, "lifetime_ps": 19, "percent_of_heat": 2.1}, {"branch": 1, "at": "q = (0, 1/11, 1/3)", "equivalent_wavevectors": 6, "frequency_cm-1": 44, "speed_km_per_s": 4.1, "lifetime_ps": 46, "percent_of_heat": 2.0}], "heat_capacity_weighted_anharmonic_linewidth_percent_of_frequency": 1.2, "cubic_forces_at_classical_thermal_displacements_percent_of_harmonic": 14, "four_phonon_percent_of_heat_carrying_phonons_scattering": 3, "tunnelling_percent_of_conductivity": 2}, "ground_state": {"method": "r²SCAN+U", "program": "dft", "energy_above_hull_meV_per_atom": 41, "magnetic_order": "antiferromagnetic"}, "notes_on_the_results": {"notes": ["The conductivity would be 4% higher without four-phonon scattering, and unchanged in the relaxation-time approximation.", "Our own correction for the longest sound waves, which phono3py's mesh samples poorly, gives 14% of the conductivity.", "By the fitted force constants, the lowest optical mode at Γ is 178 cm⁻¹, moving the atoms mostly along c, with 68% of its kinetic energy on Co (61% on Co2) and 23% on Fe; and the lowest mode of the waves that double the cell, at q = (0, 0, 3/2), is 110 cm⁻¹, moving the atoms mostly perpendicular to c, with 34% of its kinetic energy on Co (24% on Co1 and 10% on Co2), 32% on Ge and 26% on O (15% on O2 and 11% on O1). A mode can be low because its atoms are heavy, so these shares needn't show which atom is held most loosely.", "A separate calculation of its harmonic spectrum, by frozen waves, found no imaginary mode at its own wavevectors."]}, "run_times": {"this_property": ["Drawing of randomly displaced supercells: 2 s on 4 vCPUs (AMD EPYC).", "r²SCAN+U single point, 74 runs (spin-polarised): from 19 s (60 atoms, 6 k-points) to 1.7 min (100 atoms, 4 k-points) on 16 vCPUs, summing to 59 min.", "PBEsol+U single point, 4 runs (20 atoms, spin-polarised): from 8 s (32 k-points, light settings) to 18 s (50 k-points) on 4 vCPUs (AMD EPYC), summing to 49 s.", "PBEsol+U single point (20 atoms, 242 k-points, spin-polarised): 14 s on 16 vCPUs (AMD EPYC).", "PBEsol+U search for the lowest filling of the orbitals, 2 runs (20 atoms, 16 k-points, spin-polarised, light settings): 6 to 50 s each on 4 vCPUs (AMD EPYC).", "PBEsol+U relaxation (20 atoms, 50 k-points, spin-polarised, 6 steps): 12 s on 16 vCPUs (AMD EPYC).", "PBEsol+U single point with band energies, 2 runs (20 atoms, 242 k-points, spin-polarised): 15 s (bands at 17 k-points) and 25 s (bands at 69 k-points) on 16 vCPUs (AMD EPYC).", "PBEsol+U DFPT permittivity and Born charges with their ground state (20 atoms, 98 k-points, further k-points of its own for the field's response, spin-polarised): 41 s on 16 vCPUs (AMD EPYC).", "phono3py and FourPhonon, phonon Boltzmann transport with three-phonon scattering and randomly sampled four-phonon processes, after a fit of force constants to given forces (10 atoms, 1,089 three-phonon q-points): 4.4 min on 16 vCPUs (AMD EPYC).", "Together these used 18 vCPU-hours."]}}